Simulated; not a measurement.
{"material": "amorphous SiO₂/largely crystalline HfO₂ with an oxide layer of 50% Lu and 50% Ti", "family": "dipole layers between amorphous silica and largely crystalline hafnia", "design": {"dopant": "Lu", "codopant": "Ti", "share": 50}, "added_cations_1e14_per_cm2": {"Lu": 3.63, "Ti": 3.63}, "method": "Learned potentials made this structure. NEP89 quenched the two films, and PET-MAD relaxed them, and then, with every mass set to 25 u, melted the middle of the stack at 5000 K, held it at 3200 K for 4.5 ps, cooled it to 1400 K in 9 ps and then to 100 K, and relaxed it. r²SCAN at 500 eV (PAW, Γ point, dipole correction) then relaxed it for up to 12 steps, towards 0.12 eV/Å. Atoms tagged 0 stayed where the potentials put them, and those tagged 2 moved as one body. The undoped stacks' and crystalline oxides' values were calculated beforehand in the DFT code, with the same PAW files. A threshold shift is the vacuum step of a blank, which is the same stack with a layer of HfO₂, less this stack's.", "check_against_measurements": "This method missed its check: for six elements, differences between mean shifts were 0.32 V off, where 0.25 was allowed and predicting no change gives 0.44. That supports a large change's direction, and not its size. The other quantities are unchecked. No measured shift was compared for Lu. Measured with Ti alone, in other stacks: about +0.25 V for 1 nm of its oxide (Maeng et al., Applied Physics Letters 96, 082905, 2010).", "limits": "There is no silicon channel, gate metal or fixed charge, and the layer was put at the interface by hand. The potentials have no explicit long-range electrostatics. PET-MAD's energies favour large dipoles more than r²SCAN's do, so it probably exaggerates differences between layers. The slab's free faces can set its gap. The melt's height is fixed by an assumed volume for each oxide, which the added thickness mostly repeats.", "note": "This is one small glass. Its step scatters from glass to glass by 0.6 to 1.2 V, depending on the layer, so only the mean of many is a prediction. A state's shares are as the DFT code divides it among the atoms, and another division would give other shares.", "zero_of_the_shifts": "The blank only adds HfO₂ to HfO₂, which should shift nothing, yet its vacuum step lies 0.26 ± 0.05 V from that of the stack with no layer, for an unknown cause. So the zero of these shifts is unsure by about that much, and those from the blank were mostly more negative than the measured ones. This layer's mean shift is negative from the blank and positive from the stack with no layer, so the calculation doesn't show which way it moves a threshold.", "threshold_shift_of_all_cells_V": {"mean": -0.128, "standard_error": 0.069, "cells": 127, "mean_from_the_stack_with_no_layer": 0.135}, "r2SCAN": {"vacuum_step_hafnia_less_silica_eV": -2.227, "slab_gap_eV": 2.773, "highest_filled_state_shares": {"O": 0.93, "Si": 0.03, "Hf": 0.0, "Lu": 0.04, "Ti": 0.0}, "lowest_empty_state_shares": {"O": 0.2, "Si": 0.0, "Hf": 0.06, "Lu": 0.0, "Ti": 0.74}, "threshold_shift_V": 0.678, "largest_force_left_eV_per_angstrom": 0.866, "dopants": {"Lu": {"effective_coordination_number": 4.63, "oxygen_bond_angstrom": 2.175, "share_of_its_oxygens_on_Si": 0.89, "share_of_its_oxygens_on_Hf": 0.22}, "Ti": {"effective_coordination_number": 3.95, "oxygen_bond_angstrom": 1.827, "share_of_its_oxygens_on_Si": 0.24, "share_of_its_oxygens_on_Hf": 0.71}}, "Si_O_Si_bridges": 39, "oxygens_on_one_Si": 19, "O_O_bonds": 0}, "structure_from_the_learned_potentials": {"cell_angstrom": [10.5, 10.5, 29.0], "elements": "O O Si O O O O O O O Si O O O Si Si O O Si Si O O Si Si O O Si O Si Si O Si Si Si Si Si O Si Si O Si O Si O O O O O Si O O O O O O Si O O O O O O O Si O O Si O O O O O Hf O O Hf O O O O O Hf Hf Hf O Hf O O O O Hf O O O Hf O O Hf Hf O O O O O O O Hf O O O Hf Hf Hf O O O O O O O O Hf O O O Hf Hf Hf O Hf O Hf O O Hf O O O O Hf Hf Hf O O Lu O O O O O O Ti O Ti Lu O Lu Lu O Ti O O O O Ti O", "tags": "0101110100101101000010010111110001110000000001010000111101111101111110002112122122111122222122111122112112122111211221212211211212222112112212211111111111111111111111", "positions_angstrom": [[8.918, 8.432, 8.371], [1.66, 0.825, 16.012], [9.775, 1.052, 7.137], [6.919, 9.182, 9.878], [9.33, 9.36, 10.726], [5.357, 0.482, 11.044], [4.837, 8.443, 7.969], [10.061, 5.069, 17.968], [6.283, 1.078, 8.585], [0.777, 1.049, 6.55], [6.286, 5.217, 14.299], [5.702, 6.305, 5.541], [0.15, 0.921, 11.263], [5.147, 6.523, 10.037], [7.134, 6.383, 6.413], [5.629, 9.042, 14.734], [3.78, 4.45, 5.286], [2.109, 9.531, 5.425], [1.842, 8.138, 6.266], [5.511, 2.351, 7.939], [5.834, 5.691, 12.798], [2.535, 3.349, 7.239], [4.111, 5.93, 5.936], [8.552, 5.167, 10.174], [6.579, 3.515, 7.716], [2.318, 9.777, 13.659], [9.488, 0.465, 10.236], [1.573, 5.727, 12.021], [8.897, 6.847, 14.97], [8.334, 8.361, 9.836], [4.159, 5.885, 7.56], [8.142, 3.76, 7.439], [2.794, 3.078, 8.809], [1.555, 9.974, 15.016], [1.287, 4.749, 10.821], [7.83, 2.662, 13.406], [8.94, 2.442, 6.838], [2.239, 0.499, 6.123], [9.228, 8.556, 6.78], [8.087, 7.658, 6.011], [5.133, 6.892, 8.404], [8.111, 5.044, 6.413], [3.501, 2.99, 5.975], [4.367, 2.756, 9.008], [4.866, 2.257, 6.465], [8.705, 3.602, 12.49], [2.849, 6.98, 5.618], [7.082, 4.792, 10.735], [3.508, 9.333, 8.298], [3.264, 0.193, 7.404], [6.653, 6.576, 7.955], [2.259, 8.384, 7.835], [8.409, 6.823, 10.261], [6.952, 3.672, 14.438], [10.101, 5.007, 10.719], [1.533, 1.765, 11.08], [0.204, 7.961, 6.323], [2.179, 4.46, 9.505], [7.979, 0.986, 10.552], [4.543, 4.198, 11.187], [5.122, 5.21, 15.443], [5.289, 8.052, 16.046], [8.663, 4.085, 8.949], [6.559, 0.293, 10.019], [3.387, 9.47, 9.881], [8.959, 7.392, 16.501], [5.611, 5.37, 11.178], [1.914, 1.91, 9.494], [10.42, 10.184, 14.735], [9.102, 10.183, 6.528], [2.8, 1.732, 5.192], [9.939, 0.973, 8.757], [10.336, 8.184, 23.381], [6.845, 5.941, 18.162], [8.553, 0.156, 20.169], [6.835, 2.936, 23.383], [1.655, 5.298, 20.144], [1.588, 4.229, 23.755], [3.335, 1.461, 21.994], [6.939, 2.813, 18.548], [10.334, 9.435, 21.797], [3.336, 2.935, 23.381], [5.147, 1.645, 18.412], [0.012, 4.019, 19.682], [10.293, 0.34, 18.185], [8.809, 6.619, 18.311], [8.586, 1.79, 23.808], [3.335, 6.712, 21.996], [6.837, 6.711, 21.995], [8.584, 9.479, 23.755], [8.586, 5.598, 22.283], [1.644, 10.228, 19.966], [10.336, 6.713, 21.992], [1.584, 1.788, 23.806], [0.649, 4.469, 16.229], [4.974, 8.666, 13.317], [3.161, 7.77, 18.381], [1.715, 1.331, 18.158], [3.336, 8.185, 23.382], [5.085, 1.789, 23.807], [0.221, 7.788, 18.673], [8.568, 5.312, 20.113], [10.335, 1.462, 21.995], [2.816, 1.198, 11.831], [7.412, 6.237, 14.792], [5.086, 7.039, 23.807], [5.07, 6.884, 17.597], [6.835, 9.434, 21.799], [10.335, 4.186, 21.801], [6.504, 1.781, 12.993], [6.851, 9.469, 19.71], [10.189, 9.488, 19.639], [6.837, 8.184, 23.382], [4.023, 5.125, 17.818], [5.055, 0.055, 15.138], [5.081, 4.229, 23.756], [8.582, 4.231, 23.757], [3.329, 2.757, 17.92], [6.836, 1.462, 21.995], [5.006, 5.454, 20.186], [8.588, 7.038, 23.808], [5.085, 0.348, 22.282], [8.555, 1.812, 16.712], [1.616, 2.716, 19.727], [3.335, 4.185, 21.797], [3.315, 4.143, 19.6], [6.67, 4.407, 19.7], [1.584, 0.349, 22.28], [1.706, 8.773, 16.092], [5.085, 5.599, 22.283], [5.085, 9.479, 23.756], [8.584, 0.35, 22.282], [6.835, 4.184, 21.799], [7.223, 9.281, 14.581], [3.564, 9.347, 19.626], [1.584, 9.479, 23.753], [4.252, 2.564, 14.092], [0.517, 2.751, 17.28], [3.336, 9.433, 21.798], [10.336, 2.935, 23.383], [10.16, 1.55, 15.603], [1.585, 5.599, 22.283], [1.584, 7.038, 23.807], [5.399, 8.224, 19.14], [8.818, 9.699, 13.439], [9.939, 5.565, 14.963], [1.202, 3.268, 11.627], [9.354, 7.708, 13.711], [6.791, 0.292, 18.224], [2.483, 3.958, 15.581], [5.103, 0.121, 20.194], [5.582, 1.737, 14.805], [8.413, 8.218, 19.485], [1.595, 7.619, 17.416], [10.418, 4.634, 13.089], [1.721, 6.09, 16.681], [3.662, 9.609, 11.991], [4.638, 2.335, 11.969], [0.175, 3.191, 14.644], [8.362, 1.518, 18.438], [4.946, 2.935, 19.93], [9.195, 2.603, 19.621], [8.708, 1.453, 14.061], [5.351, 2.454, 16.515], [4.035, 3.907, 16.311], [3.519, 0.227, 18.209]]}, "structure_after_r2SCAN": {"cell_angstrom": [10.5, 10.5, 29.0], "elements": "O O Si O O O O O O O Si O O O Si Si O O Si Si O O Si Si O O Si O Si Si O Si Si Si Si Si O Si Si O Si O Si O O O O O Si O O O O O O Si O O O O O O O Si O O Si O O O O O Hf O O Hf O O O O O Hf Hf Hf O Hf O O O O Hf O O O Hf O O Hf Hf O O O O O O O Hf O O O Hf Hf Hf O O O O O O O O Hf O O O Hf Hf Hf O Hf O Hf O O Hf O O O O Hf Hf Hf O O Lu O O O O O O Ti O Ti Lu O Lu Lu O Ti O O O O Ti O", "tags": "0101110100101101000010010111110001110000000001010000111101111101111110002112122122111122222122111122112112122111211221212211211212222112112212211111111111111111111111", "positions_angstrom": [[8.918, 8.432, 8.371], [1.978, 1.989, 15.63], [9.775, 1.052, 7.137], [6.987, 9.244, 9.906], [9.474, 9.358, 10.614], [5.487, 0.645, 11.089], [4.837, 8.443, 7.969], [10.531, 6.375, 17.602], [6.283, 1.078, 8.585], [0.777, 1.049, 6.55], [6.634, 6.095, 13.949], [5.702, 6.305, 5.541], [0.184, 0.94, 11.271], [5.062, 6.787, 10.004], [7.134, 6.383, 6.413], [5.989, 9.854, 14.63], [3.78, 4.45, 5.286], [2.109, 9.531, 5.425], [1.842, 8.138, 6.266], [5.511, 2.351, 7.939], [6.065, 6.32, 12.462], [2.535, 3.349, 7.239], [4.111, 5.93, 5.936], [8.562, 5.136, 10.242], [6.579, 3.515, 7.716], [2.564, 10.315, 13.747], [9.57, 0.427, 10.19], [1.712, 5.918, 11.808], [9.122, 8.018, 14.65], [8.378, 8.365, 9.863], [4.159, 5.885, 7.56], [8.142, 3.76, 7.439], [2.794, 3.078, 8.809], [1.771, 10.976, 14.917], [1.286, 4.842, 10.693], [7.999, 3.567, 12.994], [8.94, 2.442, 6.838], [2.239, 0.499, 6.123], [9.228, 8.556, 6.78], [8.087, 7.658, 6.011], [5.133, 6.892, 8.404], [8.111, 5.044, 6.413], [3.501, 2.99, 5.975], [4.367, 2.756, 9.008], [4.866, 2.257, 6.465], [8.768, 4.55, 11.952], [2.849, 6.98, 5.618], [6.895, 4.907, 10.402], [3.508, 9.333, 8.298], [3.264, 0.193, 7.404], [6.653, 6.576, 7.955], [2.259, 8.384, 7.835], [8.408, 6.875, 10.443], [7.318, 4.578, 14.096], [10.284, 5.388, 10.307], [1.511, 1.914, 11.019], [0.204, 7.961, 6.323], [2.319, 4.476, 9.501], [8.085, 0.981, 10.643], [4.466, 4.611, 11.278], [5.521, 6.153, 15.101], [5.758, 8.997, 16.042], [8.663, 4.085, 8.949], [6.638, 0.339, 10.033], [3.438, 9.592, 9.876], [9.052, 8.582, 16.163], [5.616, 5.661, 11.044], [1.85, 1.93, 9.421], [10.699, 11.29, 14.495], [9.102, 10.183, 6.528], [2.8, 1.732, 5.192], [9.939, 0.973, 8.757], [10.73, 9.514, 23.031], [7.252, 7.076, 17.901], [8.932, 1.482, 19.834], [7.23, 4.267, 23.033], [2.045, 6.588, 19.789], [1.983, 5.56, 23.405], [3.73, 2.791, 21.644], [7.232, 4.078, 18.023], [10.728, 10.766, 21.447], [3.73, 4.265, 23.031], [5.497, 2.885, 18.071], [0.36, 5.33, 19.343], [10.612, 1.658, 17.89], [9.186, 7.876, 17.99], [8.98, 3.121, 23.458], [3.73, 8.042, 21.646], [7.231, 8.041, 21.645], [8.978, 10.81, 23.405], [8.98, 6.929, 21.932], [2.001, 11.525, 19.623], [10.731, 8.044, 21.642], [1.979, 3.119, 23.456], [1.06, 5.716, 15.791], [5.238, 9.251, 13.367], [3.506, 8.961, 18.252], [2.046, 2.559, 17.74], [3.73, 9.516, 23.032], [5.479, 3.119, 23.457], [0.53, 8.96, 18.488], [8.997, 6.643, 19.79], [10.729, 2.793, 21.645], [2.874, 1.474, 11.721], [7.825, 7.135, 14.219], [5.48, 8.369, 23.457], [5.435, 8.028, 17.677], [7.229, 10.765, 21.449], [10.729, 5.516, 21.451], [6.71, 2.621, 12.688], [7.231, 10.802, 19.369], [10.548, 10.769, 19.292], [7.231, 9.514, 23.032], [4.308, 6.335, 17.538], [5.437, 0.872, 14.992], [5.476, 5.56, 23.406], [8.976, 5.561, 23.407], [3.673, 3.976, 17.657], [7.23, 2.792, 21.645], [5.44, 6.75, 19.799], [8.982, 8.369, 23.458], [5.48, 1.679, 21.932], [8.951, 3.007, 16.262], [1.9, 3.997, 19.336], [3.73, 5.516, 21.447], [3.663, 5.359, 19.286], [7.109, 5.574, 19.34], [1.978, 1.68, 21.93], [1.817, 10.086, 16.272], [5.48, 6.93, 21.933], [5.479, 10.81, 23.406], [8.978, 1.68, 21.932], [7.229, 5.514, 21.449], [7.566, 10.109, 14.34], [3.918, 10.653, 19.299], [1.978, 10.81, 23.403], [4.302, 2.99, 13.699], [0.888, 3.966, 16.789], [3.73, 10.764, 21.448], [10.73, 4.265, 23.033], [10.536, 2.814, 15.103], [1.979, 6.93, 21.933], [1.978, 8.369, 23.457], [5.745, 9.521, 19.039], [9.095, 10.754, 13.154], [10.3, 6.874, 14.744], [1.024, 3.385, 11.47], [9.669, 8.74, 13.319], [7.175, 1.569, 17.842], [2.88, 5.071, 15.172], [5.472, 1.48, 19.831], [5.731, 2.562, 14.494], [8.737, 9.555, 19.034], [1.952, 8.68, 17.288], [10.316, 6.103, 12.703], [2.158, 7.35, 16.244], [3.788, 9.923, 11.987], [4.708, 2.657, 11.637], [0.32, 4.542, 14.19], [8.725, 2.799, 17.99], [5.364, 4.223, 19.594], [9.403, 4.025, 19.194], [9.07, 2.522, 13.587], [5.511, 3.519, 16.088], [4.354, 5.096, 16.048], [3.872, 1.455, 17.829]]}, "run_times": ["melt and quench of 2 cells with the learned potential PET-MAD, 64 runs (166 atoms): 2,174 to 5,168 s each on 4 vCPUs (AMD EPYC, Intel Xeon).", "r²SCAN relaxation, 128 runs (166 atoms): 127 to 1,199 s each on 16 vCPUs (AMD EPYC, Intel Xeon).", "HSE06 single point, 3 runs (166 atoms): 508 to 997 s each on 16 vCPUs (AMD EPYC, Intel Xeon)."]}